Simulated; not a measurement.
{"material": "amorphous Si₆₇La₃₃ oxynitride with 55% N", "nominal_atomic_percent": {"La": 13.53, "N": 32.45, "O": 26.55, "Si": 27.47}, "how_its_cells_were_made": "The learned potential PET-MAD-S 1.6 cooled 6 melts of about 101 atoms (starting temperature 3500 to 4100 K) at 76 to 90 K/ps, with its pressure corrected to DFT's, to 45% of their starting temperature, and then to 300 K in a few ps. VASP, in r²SCAN+rVV10 without spin, then relaxed each glass's atoms and volume at 0 K. Springs kept the hot anions from pairing. So fast a quench leaves more disorder than a real glass has, and the composition may really crystallise or unmix.", "cell": "Number 2 of 6. One cell's values scatter about the glass's.", "atoms_in_the_cell": {"La": 14, "N": 32, "O": 27, "Si": 27}, "structure": {"method": "A learned potential's quench, last relaxed in r²SCAN+rVV10 by our DFT code.", "cubic_cell_side_angstrom": 11.184, "positions_angstrom": {"La": [[4.77, 9.06, 5.68], [8.32, 0.49, 2.96], [6.04, 6.26, 0.48], [2.24, 7.77, 7.81], [8.55, 4.39, 8.88], [5.04, 10.35, 0.71], [1.61, 5.74, 10.98], [0.73, 3.9, 7.85], [5.97, 5.24, 4.32], [0.18, 3.08, 3.54], [4.0, 0.64, 8.4], [4.27, 4.28, 7.57], [8.92, 8.76, 8.72], [9.53, 0.61, 6.29]], "N": [[2.15, 4.42, 2.83], [5.01, 4.14, 2.36], [2.45, 10.89, 3.84], [7.15, 9.36, 1.61], [8.62, 7.64, 11.06], [7.36, 1.23, 5.14], [5.18, 1.92, 0.73], [10.96, 4.12, 10.28], [3.61, 6.23, 1.24], [8.26, 7.39, 3.63], [3.87, 9.31, 8.12], [9.63, 3.09, 1.44], [2.71, 1.46, 1.84], [9.07, 8.9, 6.18], [3.74, 9.02, 2.25], [2.7, 2.48, 7.43], [6.55, 8.36, 8.2], [1.06, 8.61, 2.95], [6.86, 9.35, 4.4], [2.92, 6.8, 3.98], [7.21, 3.91, 11.12], [4.84, 1.48, 3.61], [1.16, 4.86, 5.43], [2.84, 0.97, 10.57], [0.2, 7.39, 5.31], [10.24, 5.43, 10.31], [5.62, 7.2, 2.77], [0.27, 7.79, 0.16], [1.34, 10.3, 1.17], [2.18, 2.2, 4.6], [2.34, 8.92, 5.59], [7.21, 2.47, 2.43]], "O": [[8.71, 11.1, 8.46], [3.15, 3.75, 0.36], [3.87, 4.61, 5.2], [7.91, 5.11, 2.31], [10.13, 6.28, 1.82], [10.05, 1.19, 4.05], [9.98, 5.29, 4.18], [5.71, 2.73, 6.14], [0.12, 10.19, 5.52], [9.88, 9.42, 1.71], [7.01, 7.06, 5.96], [8.76, 10.4, 10.84], [4.66, 6.73, 6.96], [5.03, 8.11, 10.49], [5.31, 2.79, 9.33], [7.19, 1.25, 10.39], [2.34, 5.49, 8.73], [7.72, 4.13, 5.2], [4.84, 0.2, 6.04], [0.24, 1.99, 6.51], [9.63, 1.81, 10.04], [8.33, 2.64, 7.29], [10.18, 5.42, 6.94], [6.63, 5.54, 8.2], [11.17, 8.7, 7.73], [0.41, 1.67, 0.44], [5.62, 10.48, 9.7]], "Si": [[8.03, 3.6, 1.48], [8.56, 0.58, 9.91], [6.87, 8.37, 2.99], [10.91, 5.75, 5.52], [5.55, 2.53, 2.36], [2.52, 5.07, 4.39], [5.64, 1.29, 5.16], [10.43, 2.72, 0.04], [1.87, 1.69, 6.16], [1.78, 10.54, 5.41], [3.48, 4.61, 1.83], [1.61, 7.86, 4.39], [3.89, 7.35, 2.53], [10.06, 6.77, 0.23], [8.57, 9.13, 0.73], [9.09, 6.04, 3.02], [6.23, 2.56, 10.65], [0.27, 8.93, 1.42], [10.74, 8.74, 6.15], [2.27, 9.78, 2.57], [1.68, 0.67, 0.64], [3.06, 1.29, 3.52], [3.51, 2.13, 0.44], [6.22, 6.92, 7.43], [7.94, 8.24, 5.15], [7.41, 2.78, 5.95], [5.24, 8.99, 9.1]]}}, "density": {"method": "The volume that VASP's r²SCAN+rVV10 gave after the learned potential's quench.", "known_error": "It was 4% from the measured density (root mean square) in 45 oxide glasses and dense films.", "g_per_cm3": 4.25}, "thermal_conductivity": {"method": "Calculated by the harmonic theory of Allen and Feldman, in r²SCAN+rVV10 without spin, by our plane-wave PAW DFT code. That relaxed the cell's atoms again at its volume, to 0.003 eV/Å, and found its force constants by perturbation theory, at 500 eV and Γ. They were interpolated to 4×4×4 wavevectors, with the long-ranged forces of the Born charges. A mode's diffusivity sums its couplings to the others by the heat flux, and we gave that sum's delta function a Gaussian's standard deviation of 1.4 meV, which is four spacings of the lower half of the modes. The modes have Bose–Einstein statistics, and the structure is frozen at every temperature. Anharmonicity, the long free paths of sound waves, any electrons' heat and a film's interfaces are left out.", "known_error": "It usually reads low, and it failed its check on films. For about 55 bulk oxide glasses at room temperature, it gave a median 0.8 of the measured value, and 0.65 to 1.1 for eight in ten. About a quarter of those were measured as diffusivities, which we multiplied by our own heat capacities. For 19 oxide and nitride films the median was 0.8 too, but that range was 0.5 to 1.6, and it predicted the changes between one laboratory's films no better than assuming none. In–Zn and In–Ga–Zn oxides read 0.45 to 0.75, and no oxide of Hf or Zr could be checked. Other temperatures are nearly unchecked, and the cold values can be much lower still, as Si₃N₄'s was at 100 K.", "at_300_k_w_per_m_k": 0.709, "along_x_y_and_z_at_300_k_w_per_m_k": [0.813, 0.801, 0.514], "by_temperature_w_per_m_k": {"100 K": 0.348, "150 K": 0.482, "200 K": 0.581, "250 K": 0.654, "300 K": 0.709, "400 K": 0.784, "500 K": 0.829, "600 K": 0.858}}, "dielectric_response": {"method": "Perturbation theory in r²SCAN+rVV10 by our DFT code, on a shifted 2×2×2 mesh, with the ions' part from the harmonic modes at Γ. One soft mode can dominate that part in a cell.", "known_error": "These weren't themselves checked against measurements. In 356 oxide cells both constants were a median 2% above those of a method in VASP, whose static constant erred by about 25% against measured oxides. That one was 1.6 to 1.8 times too high for five of nine films with much La or Zr, and only 0.4 to 0.6 of the four highest measured constants, those of Nb₂O₅, SrTa₂O₆, LaLuO₃ and a bismuth borate.", "electronic_dielectric_constant": 3.99, "static_dielectric_constant": 14.5, "mean_born_charges_e": {"La": 4.06, "N": -2.52, "O": -2.23, "Si": 3.11}}, "run_times": ["r²SCAN+rVV10 relaxation, perturbation theory with a field and Allen–Feldman sums in our DFT code (100 atoms): 675 s on 16 vCPUs (AMD EPYC)."]}